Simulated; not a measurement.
{"formula": "BiInS3", "space_group": "Pnma", "property": "point defect", "of": {"defect": "Tb on Bi's site"}, "method": {"name": "r²SCAN+rVV10 supercell at one k-point, searched from several starting structures in PBEsol, corrected for its size, and set against HSE06's band edges, with the 4f electrons of Tb held in the core, as many as Tb³⁺ has", "program": "VASP 6.6.1, with our DFT code for the band edges and the permittivity, and pydefect 0.10.1 for the correction", "known_error": "This sort of defect wasn't checked systematically, but donors' levels deeper than 0.1 eV were 0.4 eV from measured ones on average, and anion vacancies' 0.6 eV; any level at which the 4f shell of Tb gains or loses an electron is missing, and so is any charge that needs one; formation energies were 0.5 eV off for Schottky and Frenkel pairs, nearly all in halides, and a like calculation of neutral oxygen vacancies was 0.8 eV off."}, "notes": ["Charges from +4 to −2 were calculated, in a supercell of 60 atoms whose images lie 10.1 Å apart. There, at one mean-value k-point, away from Γ, VASP relaxed 21 defect structures with PBEsol, and then, with r²SCAN+rVV10, the best at each charge that the defect held. A relaxation stops, often at its first step in the second functional, once it is predicted to gain under 4 meV more in the first or 8 meV in the second, and that gain is counted. One that runs out of steps may have up to 50 meV left. The size correction (after Kumagai and Oba) uses a static permittivity of 18 to 35 by axis.", "An electron that might trap itself beside it wasn't sought. This Tb has no valence electron left to give once the defect's charge is 0, so at +4 the further holes are on the host's atoms, some of which may have formed a new bond. Only the nearest neighbours are listed, so longer bonds may be left out.", "The remaining notes are on the crystal's structure and ground state.", "Without spin–orbit coupling, the gap in r²SCAN+rVV10 of a compound of Pb, Bi or Po can be far wider than the real one, as it is in PbTe and Bi₂Te₃.", "With spin–orbit coupling a gap in r²SCAN+rVV10 is usually too narrow, so it needn't be nearer the real one than the gap without."], "caution": "Some of these results are doubtful; see the notes after them.", "structure": {"cell": {"a": 9.333, "b": 3.903, "c": 13.11}, "sites": [["Bi", "4c", 0.0166, 0.25, 0.155], ["In", "4c", 0.1571, 0.25, 0.5428], ["S", "4c", 0.1605, 0.25, 0.9776], ["S", "4c", 0.3053, 0.25, 0.7095], ["S", "4c", 0.4965, 0.25, 0.1153]], "relaxed_in": "r²SCAN+rVV10", "starting_structure": "a calculated one from the Alexandria database"}, "values": {"stable_charges": null, "transition_levels": null, "formation_energy_with_fermi_level_at_valence_band_top_eV": null, "formation_energy_with_fermi_level_in_mid_gap_eV": null}, "ground_state": {"method": "r²SCAN+rVV10", "program": "our DFT code", "energy_above_hull_meV_per_atom": 0, "magnetic_order": "none"}, "notes_on_the_results": {"notes": ["The band edges are HSE06's, by our DFT code, 2.2 eV apart. Aligned by the mean electrostatic potential, HSE06's valence-band top lies 0.31 eV below r²SCAN+rVV10's, and its conduction-band bottom 0.15 eV above r²SCAN+rVV10's, whose gap is 1.72 eV with the supercell's settings. These values leave out spin–orbit coupling, which narrows the ground state's gap by 0.32 eV. Unless it is said below, a deep level stays put while those edges move, so its depth changes by that edge's shift.", "The defect's levels aren't settled, since at a charge of +3 the whole cell rearranged. Started from the same rearrangement, the perfect supercell gains nothing that matters in PBEsol, so the rearrangement is the defect's own, and reaches too far for this cell.", "The study goes on without counting those runs of the defect, so none of the numbers below is settled. As the Fermi level rises through the gap, the defect's charge goes from +4 to 0. (+4/0) lies 0.61 eV above the valence-band top and 1.56 eV below the conduction-band bottom. It takes more than one electron at once (negative U), and there the charge +3 lies 0.69 eV higher, +2 lies 0.79 eV higher and +1 lies 0.45 eV higher with its hole self-trapped (and its self-interaction taken out).", "At a charge of 0, it has 6 S at 2.74 to 2.89 Å, where Bi had 6 S at 2.66 to 3.09 Å. At a charge of +4, it has 8 S at 2.78 to 3.01 Å, where Bi had 6 S at 2.66 to 3.09 Å, and lies 0.9 Å off the site, and 5 S atoms have moved 0.7 to 0.8 Å off their sites.", "Formation energy, not settled: 0.65 eV with the Fermi level in mid-gap (−1.80 eV at the valence-band top and 0.65 eV at the conduction-band bottom), under the conditions of growth that favour the defect most, with chemical potentials, counted from the elements at 0 K, of −4.97 eV for Tb and 0.00 eV for Bi, in equilibrium with solid In₂S₃ from the Materials Project and solid Tb₃InS₆ from the Materials Project. Where the energy is below zero, the defect would form until it had moved the Fermi level.", "At a charge of +1 the defect can capture an electron from the conduction-band bottom, which frees 2.01 eV. Its luminescence isn't settled, since its levels aren't, so these numbers are only for information. The atoms then move, by 7.2 amu^½ Å in mass-weighted distance, and give 0.55 eV to phonons, so the emission peaks at 1.46 eV. Of that relaxation, 0.12 eV is the correction for the cell's size, mostly for the ions' polarisation beyond it. The motion and its forces are only those within the cell. By the forces that set off that motion, the phonons' mean energy is 21 meV, and so the Huang–Rhys factor is 26. That makes the band 0.25 eV wide at half its height in the cold, and 0.41 eV at 300 K. The two states' parabolas cross 0.96 eV up, which is the classical barrier to capture without light. Any error in HSE06's gap passes into these energies. This capture is at the level (+1/0), 0.16 eV above the valence-band top and 2.01 eV below the conduction-band bottom. That isn't among the levels above, since the state at a charge of +1 misses being stable by 0.45 eV where it comes nearest. In that state the hole traps itself. It is shared by two S, which close from 3.62 to 3.21 Å and hold 34% and 27% of its orbital.", "At a charge of +3 at least one starting structure didn't settle, or rearranged the whole cell, and is left out. The 4f electrons of Tb are held in the core, so any band edge, level or trapping that they would bring is left out.", "These further numbers aren't settled. Another state at a charge of +3 isn't counted, since the whole cell rearranged. If it is counted, then by r²SCAN+rVV10's own states, at +4, +3, +2, +1 and 0, without the trapped one, the uncounted state at a charge of +3 misses being stable by 0.44 eV.", "The remaining notes are on the crystal's structure and ground state.", "Learned potentials relaxed some other structures of this formula and put them higher, and DFT didn't calculate them, so one may still be lower."]}, "run_times": {"this_property": ["Our DFT code, r²SCAN single point, 2 runs (20 atoms): 10 s (20 k-points) and 20 s (84 k-points) on 4 vCPUs (AMD EPYC).", "Our DFT code, r²SCAN single point with band energies, 2 runs (20 atoms, 20 k-points): 10 s (bands at 32 k-points) and 13 s (bands at 67 k-points) on 16 vCPUs (AMD EPYC).", "Our DFT code, r²SCAN single point with band energies, 3 runs (20 atoms): from 15 s (20 k-points, bands at 10 k-points) to 16 s (20 k-points, bands at 17 k-points) on 4 vCPUs (AMD EPYC), summing to 46 s.", "Our DFT code, HSE06 single point with band energies (20 atoms, 24 k-points, bands at 3 k-points): 90 s on 32 vCPUs (AMD EPYC).", "Our DFT code, r²SCAN DFPT Γ-point phonons, permittivity and Born charges with their ground state (20 atoms, 36 k-points, further k-points of its own for the field's response): 70 s on 16 vCPUs (AMD EPYC).", "pydefect, finite-size charge corrections, 30 runs: 2 to 7 s each on 4 vCPUs, summing to 84 s.", "Its runs, timed or not, include those on the perfect crystal, and any on an element, but not those behind its hull of competing phases."]}}